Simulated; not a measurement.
{"material": "PbGeO₃/LaAlO₃ on PbGeO₃(001)", "family": "junctions of perovskite oxides", "design": {"substrate": "PbGeO3", "face": "001", "first": "PbGeO3", "second": "LaAlO3"}, "junction": "PbGeO₃/LaAlO₃ on PbGeO₃(001)", "structure": "perovskite", "substrate": "PbGeO₃", "face": "(001)", "method": {"program": "dft", "version": "0.2.0 for most permittivities and relaxations of superlattices", "settings": "PAW at 520 eV. Each layer is relaxed in r²SCAN as a strained bulk crystal. Its band edges are those of a dielectric-dependent hybrid, which is PBE0 with its share of exact exchange set once to the inverse of the layer's electronic permittivity in r²SCAN. r²SCAN adds the shifts from a finer k-mesh and from spin–orbit coupling. The potentials at the atoms of an r²SCAN superlattice line up the two layers, whose middles are held while the interfaces relax, and the barriers are the mean of its two interfaces'."}, "check_against_measurements": {"summary": "The barrier for holes was compared with five measured junctions (Schafranek et al., 2011; Treske et al., 2015; Baniecki et al., 2017; Kim et al., 2019; Hoffmann et al., 2026), which are too few for a verdict. Two of the five are photoemission values that their authors think 0.3 and 0.4 eV too small, and two more junctions were left out since laboratories disagree. Its mean error was 0.58 eV in a value, more than the measured values' mean size of 0.34 eV, and 0.43 eV in a change between two junctions, which beats predicting no change (0.73 eV) only through one of the five. Two barriers calculated as 1.1 eV were measured as 0.16 and 0.30 eV, and one calculated as −0.54 eV as 0.15 eV. HSE06, which hadn't been chosen beforehand, did better on the same five, with 0.37 eV in a value and 0.16 eV in a change. The barrier for electrons did worse than predicting no change, with a mean error of 1.2 eV on six junctions, whose values were derived from valence offsets and gaps, or from tunnelling fits that their authors call underestimates (Kim et al., 2017 and 2019; Cho et al., 2021). Alloys and the gaps are unchecked.", "properties": {"barrier for holes": {"bar": "missed, with too few cases, an error in a change of 0.43 eV, against a bar of 0.35 and 0.73 for predicting no change, and an error in a value of 0.58 eV, against a bar of 0.17", "least_change_taken_as_resolved": "0.75 eV"}}, "failed": {"barrier for electrons": "an error in a change of 0.83 eV, against a bar of 0.13 and 0.27 for predicting no change"}}, "warnings": "An alloy is one small ordered cell, the interfaces are undoped, and the atoms don't vibrate. Whether a layer could be grown, or would relax its strain, separate or take another structure, is untested. Each bulk layer keeps a centre of inversion, so a ferroelectric is calculated unpolarised. The superlattice's free planes can polarise. In five junctions with a titanate, barring their moves in the plane changed the r²SCAN line-up by up to 0.05 eV. Relaxed in the DFT code's r²SCAN, eleven alloys' lattice constants lay from 0.1% below to 0.8% above the interpolated ones, so an alloy's strains can be out by that much. Two B cations in equal amounts are in rock-salt order, whose gap may be far from a random alloy's. The layers share an AO plane at one interface and a BO₂ plane at the other, and the barriers are the mean of the two. Those planes leave no charge even where the cations' valences differ, so any electron gas is left out.", "definitions": "The barrier for electrons is the second layer's conduction edge less the first's, and that for holes is the first's valence edge less the second's. Of the four methods, the last is the result, and the only one that the check against measurements speaks of. The substrate only sets the lattice in the plane. Strain is positive under tension, against a lattice that in an alloy is interpolated linearly between calculated ones.", "barriers_from_the_first_layer_into_the_second_eV": {"r²SCAN": {"electrons": 3.678, "holes": 0.234}, "HSE06": {"electrons": 3.602, "holes": 0.503}, "dielectric-dependent hybrid": {"electrons": 3.868, "holes": 0.799}, "that hybrid with spin–orbit coupling": {"electrons": 3.899, "holes": 0.797}}, "calculated_alignment": "straddling (type I)", "layers": [{"material": "PbGeO₃", "is_an_ordered_model_of_an_alloy": false, "strains_along_the_cell_vectors_in_the_plane_percent": [0.0, 0.0], "principal_strains_in_the_plane_percent": [-0.0, -0.0], "strain_along_the_growth_percent": -0.01, "mean_bonds_A": {"Ge–O": 1.92}, "mean_B_O_B_angles_degrees": {"in the plane": 179.7, "across the plane": 179.7}, "electronic_permittivity_r2scan": 6.1, "share_of_exact_exchange": 0.164, "orbitals_of_the_edges_r2scan": {"valence": {"O 2p": 0.606, "Ge 4p": 0.013, "Pb 6s": 0.376}, "conduction": {"O 2s": 0.262, "Ge 4s": 0.735}}, "gap_eV": {"r²SCAN": 0.155, "HSE06": 0.862, "dielectric-dependent hybrid": 0.851, "that hybrid with spin–orbit coupling": 0.824}, "structure_before_relaxing_A": {"symbols": ["O", "O", "O", "O", "O", "O", "O", "O", "O", "O", "O", "O", "Ge", "Ge", "Ge", "Ge", "Pb", "Pb", "Pb", "Pb"], "cell": [[5.431, 0.0, 0.0], [0.0, 5.431, 0.0], [0.0, 0.0, 7.681]], "positions": [[1.221975, 1.493525, -0.192015], [3.937475, 1.221975, 0.192015], [1.493525, 4.209025, -0.192015], [4.209025, 3.937475, 0.192015], [0.271564, 0.0, 1.92025], [2.443936, 2.7155, 1.92025], [1.221975, 1.493525, 4.032515], [3.937475, 1.221975, 3.648485], [1.493525, 4.209025, 4.032515], [4.209025, 3.937475, 3.648485], [-0.271564, 0.0, 5.76075], [2.987064, 2.7155, 5.76075], [0.0, 0.0, 0.0], [2.7155, 2.7155, 0.0], [0.0, 0.0, 3.8405], [2.7155, 2.7155, 3.8405], [2.7155, 0.0, 1.92025], [0.0, 2.7155, 1.92025], [2.7155, 0.0, 5.76075], [0.0, 2.7155, 5.76075]]}, "structure_after_relaxing_A": {"symbols": ["O", "O", "O", "O", "O", "O", "O", "O", "O", "O", "O", "O", "Ge", "Ge", "Ge", "Ge", "Pb", "Pb", "Pb", "Pb"], "cell": [[5.431, 0.0, 0.0], [0.0, 5.431, 0.0], [0.0, 0.0, 7.680374]], "positions": [[1.356601, 1.358948, 7.676482], [4.072101, 1.356552, 0.003892], [1.358899, 4.074448, 7.676482], [4.074399, 4.072052, 0.003892], [0.005403, 0.000157, 1.920093], [2.710097, 2.715657, 1.920093], [1.356601, 1.358948, 3.844079], [4.072101, 1.356552, 3.836295], [1.358899, 4.074448, 3.844079], [4.074399, 4.072052, 3.836295], [5.425597, -0.000157, 5.76028], [2.720903, 2.715343, 5.76028], [-0.0, 0.0, 0.0], [2.7155, 2.7155, 0.0], [-0.0, 0.0, 3.840187], [2.7155, 2.7155, 3.840187], [2.71543, 0.000475, 1.920093], [7e-05, 2.715975, 1.920093], [2.71557, -0.000475, 5.76028], [-7e-05, 2.715025, 5.76028]]}}, {"material": "LaAlO₃", "is_an_ordered_model_of_an_alloy": false, "strains_along_the_cell_vectors_in_the_plane_percent": [1.27, 1.27], "principal_strains_in_the_plane_percent": [1.27, 1.27], "strain_along_the_growth_percent": -1.07, "mean_bonds_A": {"Al–O": 1.914}, "mean_B_O_B_angles_degrees": {"in the plane": 170.8, "across the plane": 166.7}, "electronic_permittivity_r2scan": 4.39, "share_of_exact_exchange": 0.228, "orbitals_of_the_edges_r2scan": {"valence": {"O 2p": 0.943, "La 5p": 0.005, "La 5d": 0.047}, "conduction": {"O 2s": 0.057, "O 2p": 0.023, "La 5d": 0.886, "La 4f": 0.032}}, "gap_eV": {"r²SCAN": 4.068, "HSE06": 4.967, "dielectric-dependent hybrid": 5.518, "that hybrid with spin–orbit coupling": 5.52}, "structure_before_relaxing_A": {"symbols": ["O", "O", "O", "O", "O", "O", "O", "O", "O", "O", "O", "O", "Al", "Al", "Al", "Al", "La", "La", "La", "La"], "cell": [[5.431, 0.0, 0.0], [0.0, 5.431, 0.0], [0.0, 0.0, 7.526882]], "positions": [[1.221975, 1.493525, -0.188183], [3.937475, 1.221975, 0.188183], [1.493525, 4.209025, -0.188183], [4.209025, 3.937475, 0.188183], [0.271535, 0.0, 1.881721], [2.443965, 2.7155, 1.881721], [1.221975, 1.493525, 3.951624], [3.937475, 1.221975, 3.575258], [1.493525, 4.209025, 3.951624], [4.209025, 3.937475, 3.575258], [-0.271535, 0.0, 5.645162], [2.987035, 2.7155, 5.645162], [0.0, 0.0, 0.0], [2.7155, 2.7155, 0.0], [0.0, 0.0, 3.763441], [2.7155, 2.7155, 3.763441], [2.7155, 0.0, 1.881721], [0.0, 2.7155, 1.881721], [2.7155, 0.0, 5.645162], [0.0, 2.7155, 5.645162]]}, "structure_after_relaxing_A": {"symbols": ["O", "O", "O", "O", "O", "O", "O", "O", "O", "O", "O", "O", "Al", "Al", "Al", "Al", "La", "La", "La", "La"], "cell": [[5.431, 0.0, 0.0], [0.0, 5.431, 0.0], [0.0, 0.0, 7.502768]], "positions": [[1.357543, 1.357978, 7.348804], [4.073043, 1.357522, 0.153964], [1.357957, 4.073478, 7.348804], [4.073457, 4.073022, 0.153964], [0.219367, -1.4e-05, 1.875692], [2.496133, 2.715486, 1.875692], [1.357543, 1.357978, 3.905347], [4.073043, 1.357522, 3.59742], [1.357957, 4.073478, 3.905347], [4.073457, 4.073022, 3.59742], [5.211633, 1.4e-05, 5.627076], [2.934867, 2.715514, 5.627076], [0.0, 0.0, 0.0], [2.7155, 2.7155, 0.0], [0.0, 0.0, 3.751384], [2.7155, 2.7155, 3.751384], [2.716079, -0.000109, 1.875692], [-0.000579, 2.715391, 1.875692], [2.714921, 0.000109, 5.627076], [0.000579, 2.715609, 5.627076]]}}], "superlattice": {"thicknesses_A": {"LaAlO₃": 20.6, "PbGeO₃": 25.0}, "atoms_held": [1, 3, 6, 8, 11, 14, 17, 20, 23, 26, 29, 31, 34, 36, 39, 42, 45, 48, 51, 53, 56, 59, 63, 66, 70, 73, 76, 79, 82, 85, 89, 92, 95, 98, 102, 105, 108, 111, 115, 118], "structure_before_relaxing_A": {"symbols": ["O", "O", "O", "O", "O", "O", "O", "O", "O", "O", "O", "O", "O", "O", "O", "O", "O", "O", "O", "O", "O", "O", "O", "O", "O", "O", "O", "O", "O", "O", "O", "O", "O", "Al", "Al", "Al", "Al", "Al", "Al", "Al", "Al", "Al", "Al", "Al", "La", "La", "La", "La", "La", "La", "La", "La", "La", "La", "La", "O", "O", "O", "O", "O", "O", "O", "O", "O", "O", "O", "O", "O", "O", "O", "O", "O", "O", "O", "O", "O", "O", "O", "O", "O", "O", "O", "O", "O", "O", "O", "O", "O", "O", "O", "O", "O", "O", "O", "Ge", "Ge", "Ge", "Ge", "Ge", "Ge", "Ge", "Ge", "Ge", "Ge", "Ge", "Ge", "Ge", "Pb", "Pb", "Pb", "Pb", "Pb", "Pb", "Pb", "Pb", "Pb", "Pb", "Pb", "Pb", "Pb"], "cell": [[5.431, 0.0, 0.0], [0.0, 5.431, 0.0], [0.0, 0.0, 45.593827]], "positions": [[1.357543, 1.357978, 45.439864], [1.357543, 1.357978, 7.348804], [1.357543, 1.357978, 14.851572], [4.073043, 1.357522, 7.656732], [4.073043, 1.357522, 15.1595], [1.357957, 4.073478, 45.439864], [1.357957, 4.073478, 7.348804], [1.357957, 4.073478, 14.851572], [4.073457, 4.073022, 7.656732], [4.073457, 4.073022, 15.1595], [0.219367, 5.430986, 1.875692], [0.219367, 5.430986, 9.37846], [0.219367, 5.430986, 16.881228], [2.496133, 2.715486, 1.875692], [2.496133, 2.715486, 9.37846], [2.496133, 2.715486, 16.881228], [1.357543, 1.357978, 3.905347], [1.357543, 1.357978, 11.408115], [1.357543, 1.357978, 18.910883], [4.073043, 1.357522, 3.59742], [4.073043, 1.357522, 11.100188], [4.073043, 1.357522, 18.602956], [1.357957, 4.073478, 3.905347], [1.357957, 4.073478, 11.408115], [1.357957, 4.073478, 18.910883], [4.073457, 4.073022, 3.59742], [4.073457, 4.073022, 11.100188], [4.073457, 4.073022, 18.602956], [5.211633, 1.4e-05, 5.627076], [5.211633, 1.4e-05, 13.129844], [2.934867, 2.715514, 5.627076], [2.934867, 2.715514, 13.129844], [2.934867, 2.715514, 20.632612], [0.0, 0.0, 0.0], [0.0, 0.0, 7.502768], [0.0, 0.0, 15.005536], [2.7155, 2.7155, 7.502768], [2.7155, 2.7155, 15.005536], [0.0, 0.0, 3.751384], [0.0, 0.0, 11.254152], [0.0, 0.0, 18.75692], [2.7155, 2.7155, 3.751384], [2.7155, 2.7155, 11.254152], [2.7155, 2.7155, 18.75692], [2.716079, 5.430891, 1.875692], [2.716079, 5.430891, 9.37846], [2.716079, 5.430891, 16.881228], [5.430421, 2.715391, 1.875692], [5.430421, 2.715391, 9.37846], [5.430421, 2.715391, 16.881228], [2.714921, 0.000109, 5.627076], [2.714921, 0.000109, 13.129844], [0.000579, 2.715609, 5.627076], [0.000579, 2.715609, 13.129844], [0.000579, 2.715609, 20.632612], [1.356601, 1.358948, 22.548814], [1.356601, 1.358948, 30.229188], [1.356601, 1.358948, 37.909562], [4.072101, 1.356552, 22.556598], [4.072101, 1.356552, 30.236972], [4.072101, 1.356552, 37.917346], [4.072101, 1.356552, 0.003892], [1.358899, 4.074448, 22.548814], [1.358899, 4.074448, 30.229188], [1.358899, 4.074448, 37.909562], [4.074399, 4.072052, 22.556598], [4.074399, 4.072052, 30.236972], [4.074399, 4.072052, 37.917346], [4.074399, 4.072052, 0.003892], [0.005403, 0.000157, 24.472799], [0.005403, 0.000157, 32.153173], [0.005403, 0.000157, 39.833547], [2.710097, 2.715657, 24.472799], [2.710097, 2.715657, 32.153173], [2.710097, 2.715657, 39.833547], [1.356601, 1.358948, 26.396785], [1.356601, 1.358948, 34.077159], [1.356601, 1.358948, 41.757533], [4.072101, 1.356552, 26.389001], [4.072101, 1.356552, 34.069375], [4.072101, 1.356552, 41.749749], [1.358899, 4.074448, 26.396785], [1.358899, 4.074448, 34.077159], [1.358899, 4.074448, 41.757533], [4.074399, 4.072052, 26.389001], [4.074399, 4.072052, 34.069375], [4.074399, 4.072052, 41.749749], [5.425597, 5.430843, 20.632612], [5.425597, 5.430843, 28.312986], [5.425597, 5.430843, 35.99336], [5.425597, 5.430843, 43.673734], [2.720903, 2.715343, 28.312986], [2.720903, 2.715343, 35.99336], [2.720903, 2.715343, 43.673734], [0.0, 0.0, 22.552706], [0.0, 0.0, 30.23308], [0.0, 0.0, 37.913454], [2.7155, 2.7155, 22.552706], [2.7155, 2.7155, 30.23308], [2.7155, 2.7155, 37.913454], [2.7155, 2.7155, 0.0], [0.0, 0.0, 26.392893], [0.0, 0.0, 34.073267], [0.0, 0.0, 41.753641], [2.7155, 2.7155, 26.392893], [2.7155, 2.7155, 34.073267], [2.7155, 2.7155, 41.753641], [2.71543, 0.000475, 24.472799], [2.71543, 0.000475, 32.153173], [2.71543, 0.000475, 39.833547], [7e-05, 2.715975, 24.472799], [7e-05, 2.715975, 32.153173], [7e-05, 2.715975, 39.833547], [2.71557, 5.430525, 20.632612], [2.71557, 5.430525, 28.312986], [2.71557, 5.430525, 35.99336], [2.71557, 5.430525, 43.673734], [5.43093, 2.715025, 28.312986], [5.43093, 2.715025, 35.99336], [5.43093, 2.715025, 43.673734]]}, "structure_after_relaxing_A": {"symbols": ["O", "O", "O", "O", "O", "O", "O", "O", "O", "O", "O", "O", "O", "O", "O", "O", "O", "O", "O", "O", "O", "O", "O", "O", "O", "O", "O", "O", "O", "O", "O", "O", "O", "Al", "Al", "Al", "Al", "Al", "Al", "Al", "Al", "Al", "Al", "Al", "La", "La", "La", "La", "La", "La", "La", "La", "La", "La", "La", "O", "O", "O", "O", "O", "O", "O", "O", "O", "O", "O", "O", "O", "O", "O", "O", "O", "O", "O", "O", "O", "O", "O", "O", "O", "O", "O", "O", "O", "O", "O", "O", "O", "O", "O", "O", "O", "O", "O", "Ge", "Ge", "Ge", "Ge", "Ge", "Ge", "Ge", "Ge", "Ge", "Ge", "Ge", "Ge", "Ge", "Pb", "Pb", "Pb", "Pb", "Pb", "Pb", "Pb", "Pb", "Pb", "Pb", "Pb", "Pb", "Pb"], "cell": [[5.431, 0.0, 0.0], [0.0, 5.431, 0.0], [0.0, 0.0, 45.593827]], "positions": [[1.370768, 1.370341, 45.600391], [1.357543, 1.357978, 7.348804], [1.357483, 1.35672, 14.864039], [4.073043, 1.357522, 7.656732], [4.069915, 1.355574, 15.140643], [1.370906, 4.060728, 45.600525], [1.357957, 4.073478, 7.348804], [1.355417, 4.072237, 14.863933], [4.073457, 4.073022, 7.656732], [4.068028, 4.077301, 15.140575], [0.128426, 5.431027, 1.864401], [0.219367, 5.430986, 9.37846], [0.17193, 5.430755, 16.874343], [2.577052, 2.715359, 1.878983], [2.496133, 2.715486, 9.37846], [2.546497, 2.715678, 16.874022], [1.359251, 1.359338, 3.868033], [1.357543, 1.357978, 11.408115], [1.327445, 1.38361, 18.831413], [4.070319, 1.360132, 3.63622], [4.073043, 1.357522, 11.100188], [4.08788, 1.376802, 18.654295], [1.358809, 4.071186, 3.867943], [1.357957, 4.073478, 11.408115], [1.326209, 4.046164, 18.832073], [4.069843, 4.071339, 3.636126], [4.073457, 4.073022, 11.100188], [4.08659, 4.055798, 18.654208], [5.231945, -6.6e-05, 5.627404], [5.211633, 1.4e-05, 13.129844], [2.91432, 2.71551, 5.634398], [2.934867, 2.715514, 13.129844], [2.82058, 2.715066, 20.694017], [0.011939, -1.4e-05, -0.032078], [0.0, 0.0, 7.502768], [-0.010007, 9.9e-05, 15.003345], [2.7155, 2.7155, 7.502768], [2.72326, 2.715605, 15.003379], [-0.01558, -4e-06, 3.747279], [0.0, 0.0, 11.254152], [0.007395, 7.5e-05, 18.744533], [2.72999, 2.715502, 3.772464], [2.7155, 2.7155, 11.254152], [2.697563, 2.715654, 18.744264], [2.701165, 5.431024, 1.873444], [2.716079, 5.430891, 9.37846], [2.712618, 5.431362, 16.893178], [5.43171, 2.715503, 1.873295], [5.430421, 2.715391, 9.37846], [5.435167, 2.715919, 16.87627], [2.714865, 3.6e-05, 5.627187], [2.714921, 0.000109, 13.129844], [0.001789, 2.715539, 5.627358], [0.000579, 2.715609, 13.129844], [-0.009971, 2.715735, 20.596214], [1.326457, 1.39261, 22.479701], [1.356601, 1.358948, 30.229188], [1.357847, 1.357223, 37.899569], [4.108068, 1.390451, 22.586592], [4.072101, 1.356552, 30.236972], [4.073823, 1.357498, 37.921122], [4.058003, 1.372162, 0.141016], [1.325857, 4.037809, 22.479564], [1.358899, 4.074448, 30.229188], [1.357619, 4.073211, 37.89961], [4.107506, 4.041147, 22.586778], [4.074399, 4.072052, 30.236972], [4.073571, 4.073396, 37.921172], [4.058136, 4.05862, 0.141092], [0.048212, -4e-06, 24.476391], [0.005403, 0.000157, 32.153173], [0.023766, -9.1e-05, 39.835694], [2.677714, 2.715384, 24.477356], [2.710097, 2.715657, 32.153173], [2.692035, 2.715307, 39.823842], [1.365617, 1.3513, 26.412398], [1.356601, 1.358948, 34.077159], [1.362383, 1.361496, 41.781299], [4.069023, 1.351739, 26.371559], [4.072101, 1.356552, 34.069375], [4.070541, 1.361264, 41.723785], [1.365595, 4.079756, 26.412196], [1.358899, 4.074448, 34.077159], [1.362666, 4.069626, 41.781217], [4.06901, 4.079316, 26.371389], [4.074399, 4.072052, 34.069375], [4.070837, 4.069233, 41.723679], [5.359479, 5.43113, 20.695747], [5.416235, 5.43099, 28.313653], [5.425597, 5.430843, 35.99336], [5.384529, 5.430806, 43.649039], [2.731843, 2.715668, 28.313438], [2.720903, 2.715343, 35.99336], [2.774596, 2.715564, 43.656157], [-0.013307, 0.000198, 22.553162], [0.0, 0.0, 30.23308], [0.00231, -0.000198, 37.91666], [2.722382, 2.715731, 22.552955], [2.7155, 2.7155, 30.23308], [2.713771, 2.715289, 37.911686], [2.703621, 2.715465, -0.024389], [0.005494, 0.000189, 26.394467], [0.0, 0.0, 34.073267], [-0.007536, -8.5e-05, 41.773824], [2.711698, 2.715641, 26.394263], [2.7155, 2.7155, 34.073267], [2.722867, 2.715414, 41.742019], [2.716066, 0.000317, 24.494155], [2.71543, 0.000475, 32.153173], [2.716409, -0.000149, 39.82851], [-0.005051, 2.716, 24.466704], [7e-05, 2.715975, 32.153173], [0.000814, 2.715357, 39.828332], [2.68791, 5.431678, 20.569466], [2.717819, 5.431057, 28.315957], [2.71557, 5.430525, 35.99336], [2.704039, 5.430993, 43.646982], [5.430474, 2.715517, 28.319896], [5.43093, 2.715025, 35.99336], [5.43959, 2.715562, 43.646131]]}}, "run_times": ["r²SCAN relaxation of a strained layer in the DFT code, 4 runs (20 atoms): 24 to 44 s each on 16 vCPUs (AMD EPYC, Intel Xeon).", "r²SCAN bands and permittivity of a strained layer in the DFT code, 2 runs (20 atoms): 65 to 84 s each on 16 vCPUs (AMD EPYC).", "r²SCAN, HSE06, dielectric-dependent hybrid and spin–orbit levels of a strained layer in the DFT code, 2 runs (20 atoms): 142 to 175 s each on 16 vCPUs (AMD EPYC, Intel Xeon).", "r²SCAN relaxation of the superlattice (120 atoms): 330 s on 16 vCPUs (Intel Xeon)."]}